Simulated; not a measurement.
{"material": "TiC on InP(110)", "family": "semiconductors under one contact", "design": {"semiconductor": "InP", "face": "(110)", "contact": "TiC"}, "name": "TiC on InP(110)", "semiconductor": "InP", "semiconductor_face": "(110)", "contact": "TiC", "contact_structure": "rock salt", "contact_space_group": "Fm-3m", "spin": "none, so any magnetic order is left out", "terminating_element": null, "segregated_element": null, "method": "Periodic cells of alternating semiconductor and contact, each with two interfaces and its own orientation of the contact, which takes the strain. The learned potential PET-MAD chose each cell's endings and arrangement. Our DFT code then relaxed all but the semiconductor's middle in r²SCAN (PAW, 480 eV). A barrier joins r²SCAN's Fermi level to the bulk's HSE06 band edges through the electrostatic potential in that middle, with spin–orbit coupling in the valence edge. It and the interface energy are means of the cell's two interfaces. The interface energy is against the bulk semiconductor and the strained contact, whose strain energy is the learned potential's, at the chemical potentials given, which are in the middle of any range that is left free, and against the pure element for any added atoms. That with no reservoir has each cell at the potentials that favour it least, of those that the two crystals allow. A relaxation has settled once its forces are under 0.12 eV/Å and the next step promises under 0.03 eV, or once they are under 0.35 eV/Å and two steps have gained under 0.03 eV.", "check_against_measurements": {"summary": "The calculated electron barriers were compared with 84 published values, for cleanly laid metals and a few silicides on 16 semiconductors, and their difference between two semiconductors under one contact was 0.42 eV off (root mean square), or 0.38 eV without two partly finished cases. Diamond, SiC, GaN and ZnO were then set aside, as their barriers had been 0.6 to 1.2 eV off in separate checks of changing the contact, and on the other eleven it was 0.30 eV off, against 0.58 eV for predicting none, with barriers that were 0.16 eV too low on average, and nearly 0.4 eV on ZnS, ZnTe and CdTe. The difference between two contacts on one III–V crystal was worse than predicting none, and so was that between two nitrides or other such compounds on Si or Ge. On Ge, counting a later comparison, six of the seven contacts that were calculated under 0.35 eV measure 0.49 to 0.60. The ordered alloys, InAs, GaSb, AlSb, AlP, BP, BAs, BeTe, CdSe, the polar faces of CdS, compound contacts on any of these but Si and Ge, hole barriers, interface energies and the effect of changing the face are unchecked.", "properties": {"electron barrier": {"bar": "missed, with an error in a change of 0.42 eV, against a bar of 0.40 and 1.50 for predicting no change, once two partly finished cases are counted", "least_change_taken_as_resolved": "0.45 eV"}}, "failed": {"a barrier's change between two contacts on one III–V crystal": "an error in a change of 0.22 eV, against a bar of 0.40 and 0.17 for predicting no change", "a barrier's change between two nitrides or other such compounds on Si or Ge": "an error in a change of 0.36 eV, against a bar of 0.40 and 0.26 for predicting no change"}}, "notes": ["every interface is clean and at 0 K; the search lets the outer 3 to 4 Å of each crystal mix, which for a reactive metal can take up most or all of the contact, as that may be only 11 Å thick", "the search is short and can miss the lowest arrangement, and the barriers have no image lowering or band bending", "the k-mesh is shifted to leave out the zone's centre, so states at a band's very edge aren't sampled; a negative barrier means that the Fermi level lies in the band, and its size is rough", "VASP supplied the band edges' small steps from the k-mesh to the true extrema, and the spin–orbit shift"], "caution": "Some of these results are doubtful; see the notes after them.", "electron_barrier_eV": 0.1, "hole_barrier_eV": 1.23, "hse06_band_gap_eV": 1.34, "interface_energy_J_per_m2": 0.57, "interface_energy_with_no_reservoir_J_per_m2": 1.75, "values_are": "means over the cells", "cells_without_a_result": 0, "barrier_standard_error_eV": 0.11, "barrier_standard_error_is": "from these cells' scatter", "chemical_potentials_against_the_elements_eV": {"In": -0.38, "P": -0.38, "Ti": -1.04, "C": -1.04}, "cells": [{"contact_face": "(110)", "contact_strains_percent": [-3.5, -3.5], "area_angstrom2": 49.3, "formula": "C25In20P24Ti32", "electron_barrier_eV": -0.1, "hole_barrier_eV": 1.44, "interface_energy_J_per_m2": 0.28, "k_mesh": [4, 4, 1], "largest_force_eV_per_angstrom": 0.073, "relaxation_settled": true, "thickest_mixed_layer_angstrom": 0.0, "contact_atoms": 57, "contact_atoms_over_3.6_angstrom_from_the_semiconductors": 40, "structure_from_the_learned_potential": {"lattice_angstrom": [[4.174, 5.904, 0.0], [-4.174, 5.904, 0.0], [-0.02, 4.495, 34.596]], "species": ["C", "C", "C", "C", "Ti", "Ti", "Ti", "Ti", "Ti", "Ti", "Ti", "Ti", "C", "C", "C", "C", "Ti", "Ti", "C", "Ti", "Ti", "P", "P", "P", "P", "In", "In", "In", "In", "P", "P", "In", "In", "P", "P", "In", "In", "P", "P", "In", "In", "P", "P", "In", "In", "P", "P", "In", "In", "P", "P", "In", "In", "P", "P", "P", "P", "In", "In", "In", "In", "P", "P", "P", "P", "Ti", "Ti", "Ti", "Ti", "C", "C", "C", "C", "Ti", "Ti", "Ti", "Ti", "Ti", "Ti", "Ti", "Ti", "C", "C", "C", "C", "Ti", "Ti", "Ti", "Ti", "C", "C", "C", "C", "Ti", "Ti", "Ti", "Ti", "C", "C", "C", "C"], "cartesian_positions_angstrom": [[2.1, 5.766, -14.972], [-2.075, 8.748, -14.966], [2.1, 8.753, -14.952], [-2.075, 5.766, -14.939], [0.01, 8.731, -14.973], [0.016, 2.827, -14.973], [0.005, 5.782, -14.958], [0.022, 11.685, -14.957], [2.1, 4.324, -13.578], [-2.075, 7.256, -13.56], [2.1, 7.286, -13.532], [-2.074, 4.228, -13.452], [0.02, 1.354, -13.368], [0.004, 7.257, -13.366], [-0.019, 10.227, -13.22], [0.044, 4.324, -13.22], [0.052, 8.703, -11.87], [-0.026, 2.799, -11.873], [2.1, 8.719, -11.862], [0.012, 5.856, -11.855], [0.013, 11.761, -11.854], [-2.076, 7.108, -11.046], [2.099, 7.089, -10.983], [-0.044, 10.406, -9.599], [0.062, 4.505, -9.598], [2.095, 3.005, -9.211], [-2.079, 3.179, -9.164], [0.025, 5.881, -7.339], [-0.012, 11.783, -7.339], [2.096, 7.376, -7.281], [-2.079, 7.331, -7.262], [-2.087, 8.855, -5.218], [-2.087, 2.952, -5.218], [0.0, 10.331, -5.218], [0.0, 4.428, -5.218], [-4.174, 5.904, -3.131], [0.0, 5.904, -3.131], [-2.087, 7.38, -3.131], [2.087, 7.38, -3.131], [-2.087, 8.855, -1.044], [-2.087, 2.952, -1.044], [0.0, 10.331, -1.044], [0.0, 4.428, -1.044], [-4.174, 5.904, 1.044], [0.0, 5.904, 1.044], [-2.087, 7.38, 1.044], [2.087, 7.38, 1.044], [-2.087, 8.855, 3.131], [-2.087, 2.952, 3.131], [0.0, 10.331, 3.131], [0.0, 4.428, 3.131], [-4.174, 5.904, 5.218], [0.0, 5.904, 5.218], [-2.087, 7.38, 5.218], [2.087, 7.38, 5.218], [-0.005, 4.388, 7.265], [-0.005, 10.314, 7.274], [2.072, 8.832, 7.337], [-2.085, 8.831, 7.338], [-0.011, 0.152, 9.183], [-0.011, 5.975, 9.211], [2.054, 7.449, 9.591], [-2.076, 7.448, 9.592], [-0.01, 4.129, 11.028], [-0.01, 10.19, 11.032], [-2.047, 8.84, 11.807], [2.03, 8.84, 11.807], [-2.052, 5.752, 11.811], [2.034, 5.753, 11.811], [-2.097, 7.305, 13.155], [2.08, 7.305, 13.155], [2.079, 4.369, 13.335], [-2.096, 4.369, 13.335], [-0.009, 1.425, 13.508], [-0.009, 4.377, 13.524], [-0.008, 7.318, 13.522], [-0.009, 10.285, 13.532], [2.078, 5.849, 14.92], [-2.095, 5.851, 14.92], [2.078, 8.804, 14.924], [-2.094, 8.804, 14.925], [-0.009, 2.88, 14.921], [-0.009, 11.776, 14.922], [-0.009, 8.787, 14.929], [-0.009, 5.863, 14.931], [-0.004, 1.424, 16.527], [-0.006, 4.373, 16.526], [-0.01, 7.327, 16.529], [-0.008, 10.279, 16.527], [2.08, 4.373, 16.477], [2.08, 7.319, 16.485], [-2.095, 4.376, 16.475], [-2.095, 7.323, 16.485], [2.08, 8.802, 18.025], [-2.094, 5.851, 18.041], [-2.094, 8.806, 18.051], [2.08, 5.846, 18.036], [-0.007, 5.844, 18.086], [-0.008, 8.804, 18.078], [-0.008, 11.749, 18.086], [-0.006, 2.9, 18.078]]}, "structure_relaxed_in_r2scan": {"lattice_angstrom": [[4.174, 5.904, 0.0], [-4.174, 5.904, 0.0], [-0.017, 4.488, 34.593]], "species": ["C", "C", "C", "C", "Ti", "Ti", "Ti", "Ti", "Ti", "Ti", "Ti", "Ti", "C", "C", "C", "C", "Ti", "Ti", "C", "Ti", "Ti", "P", "P", "P", "P", "In", "In", "In", "In", "P", "P", "In", "In", "P", "P", "In", "In", "P", "P", "In", "In", "P", "P", "In", "In", "P", "P", "In", "In", "P", "P", "In", "In", "P", "P", "P", "P", "In", "In", "In", "In", "P", "P", "P", "P", "Ti", "Ti", "Ti", "Ti", "C", "C", "C", "C", "Ti", "Ti", "Ti", "Ti", "Ti", "Ti", "Ti", "Ti", "C", "C", "C", "C", "Ti", "Ti", "Ti", "Ti", "C", "C", "C", "C", "Ti", "Ti", "Ti", "Ti", "C", "C", "C", "C"], "cartesian_positions_angstrom": [[2.097, 5.763, -14.969], [-2.077, 8.752, -14.975], [2.097, 8.747, -14.961], [-2.077, 5.782, -14.962], [0.009, 8.734, -15.012], [0.011, 2.83, -15.013], [-0.002, 5.784, -14.997], [0.022, 11.687, -14.997], [2.097, 4.323, -13.588], [-2.077, 7.247, -13.578], [2.097, 7.294, -13.55], [-2.077, 4.243, -13.459], [0.016, 1.355, -13.393], [0.004, 7.258, -13.393], [-0.032, 10.217, -13.248], [0.052, 4.313, -13.248], [0.054, 8.688, -11.904], [-0.034, 2.785, -11.904], [2.097, 8.732, -11.894], [-0.084, 5.854, -11.862], [0.103, 11.757, -11.862], [-2.078, 7.207, -11.054], [2.098, 7.067, -11.016], [-0.001, 10.418, -9.58], [0.016, 4.515, -9.58], [2.095, 3.075, -9.215], [-2.079, 3.105, -9.179], [-0.002, 5.879, -7.358], [0.01, 11.783, -7.357], [2.091, 7.346, -7.249], [-2.083, 7.36, -7.26], [-2.087, 8.855, -5.218], [-2.087, 2.952, -5.218], [0.0, 10.331, -5.218], [0.0, 4.428, -5.218], [-4.174, 5.904, -3.131], [0.0, 5.904, -3.131], [-2.087, 7.38, -3.131], [2.087, 7.38, -3.131], [-2.087, 8.855, -1.044], [-2.087, 2.952, -1.044], [0.0, 10.331, -1.044], [0.0, 4.428, -1.044], [-4.174, 5.904, 1.044], [0.0, 5.904, 1.044], [-2.087, 7.38, 1.044], [2.087, 7.38, 1.044], [-2.087, 8.855, 3.131], [-2.087, 2.952, 3.131], [0.0, 10.331, 3.131], [0.0, 4.428, 3.131], [-4.174, 5.904, 5.218], [0.0, 5.904, 5.218], [-2.087, 7.38, 5.218], [2.087, 7.38, 5.218], [-0.003, 4.406, 7.26], [-0.003, 10.312, 7.26], [2.083, 8.835, 7.352], [-2.089, 8.836, 7.352], [-0.006, 0.152, 9.2], [-0.005, 6.035, 9.214], [2.077, 7.473, 9.574], [-2.088, 7.474, 9.574], [-0.007, 4.202, 11.027], [-0.007, 10.152, 11.028], [-2.081, 8.864, 11.794], [2.067, 8.864, 11.796], [-2.082, 5.737, 11.808], [2.068, 5.737, 11.815], [-2.095, 7.306, 13.174], [2.08, 7.306, 13.174], [2.08, 4.368, 13.344], [-2.094, 4.37, 13.344], [-0.008, 1.417, 13.501], [-0.008, 4.372, 13.529], [-0.007, 7.319, 13.504], [-0.007, 10.279, 13.531], [2.08, 5.847, 14.946], [-2.094, 5.847, 14.942], [2.08, 8.796, 14.943], [-2.094, 8.795, 14.946], [-0.007, 2.878, 14.91], [-0.008, 11.764, 14.91], [-0.008, 8.784, 14.913], [-0.007, 5.858, 14.912], [-0.007, 1.418, 16.521], [-0.007, 4.368, 16.529], [-0.008, 7.322, 16.521], [-0.008, 10.272, 16.529], [2.08, 4.367, 16.481], [2.08, 7.32, 16.488], [-2.095, 4.371, 16.48], [-2.095, 7.319, 16.489], [2.08, 8.798, 18.01], [-2.095, 5.849, 18.016], [-2.095, 8.798, 18.034], [2.08, 5.839, 18.012], [-0.008, 5.842, 18.062], [-0.011, 8.799, 18.053], [-0.007, 11.747, 18.061], [-0.004, 2.895, 18.052]]}}, {"contact_face": "(111)", "contact_strains_percent": [5.0, -3.5], "area_angstrom2": 98.6, "formula": "C60In56P59Ti72", "electron_barrier_eV": 0.13, "hole_barrier_eV": 1.2, "interface_energy_J_per_m2": 0.54, "k_mesh": [4, 2, 1], "largest_force_eV_per_angstrom": 0.086, "relaxation_settled": true, "thickest_mixed_layer_angstrom": 0.0, "contact_atoms": 132, "contact_atoms_over_3.6_angstrom_from_the_semiconductors": 86, "structure_from_the_learned_potential": {"lattice_angstrom": [[0.0, 5.904, 0.0], [-16.698, 0.0, 0.0], [-5.631, -1.452, 44.149]], "species": ["Ti", "Ti", "Ti", "Ti", "Ti", "Ti", "Ti", "Ti", "Ti", "Ti", "Ti", "Ti", "C", "C", "C", "C", "C", "C", "C", "C", "C", "C", "C", "C", "Ti", "Ti", "Ti", "Ti", "Ti", "Ti", "Ti", "Ti", "Ti", "Ti", "Ti", "Ti", "P", "P", "P", "P", "P", "In", "In", "In", "In", "In", "In", "In", "P", "In", "P", "P", "P", "P", "P", "P", "In", "In", "P", "In", "In", "In", "P", "In", "P", "In", "In", "P", "P", "In", "In", "In", "In", "P", "P", "P", "P", "In", "In", "In", "In", "P", "P", "P", "P", "In", "In", "In", "In", "P", "P", "P", "P", "In", "In", "In", "In", "P", "P", "P", "P", "In", "In", "In", "In", "P", "P", "P", "P", "In", "In", "In", "In", "P", "P", "P", "P", "P", "P", "In", "P", "In", "P", "In", "In", "In", "In", "P", "In", "In", "P", "P", "P", "P", "P", "P", "In", "P", "In", "In", "In", "In", "In", "In", "In", "P", "P", "P", "P", "P", "P", "Ti", "Ti", "Ti", "Ti", "Ti", "Ti", "Ti", "Ti", "Ti", "Ti", "Ti", "Ti", "C", "C", "C", "C", "C", "C", "C", "C", "C", "C", "C", "C", "Ti", "Ti", "Ti", "Ti", "Ti", "Ti", "Ti", "Ti", "Ti", "Ti", "Ti", "Ti", "C", "C", "C", "C", "C", "C", "C", "C", "C", "C", "C", "C", "Ti", "Ti", "Ti", "Ti", "Ti", "Ti", "Ti", "Ti", "Ti", "Ti", "Ti", "Ti", "C", "C", "C", "C", "C", "C", "C", "C", "C", "C", "C", "C", "Ti", "Ti", "Ti", "Ti", "Ti", "Ti", "Ti", "Ti", "Ti", "Ti", "Ti", "Ti", "C", "C", "C", "C", "C", "C", "C", "C", "C", "C", "C", "C"], "cartesian_positions_angstrom": [[-10.016, 5.82, -18.335], [-4.457, 5.816, -18.331], [-10.015, 2.881, -18.333], [-1.67, 4.345, -18.318], [-12.809, 4.351, -18.312], [-4.471, 2.864, -18.317], [-7.239, 4.341, -18.319], [-12.826, 1.384, -18.303], [-1.675, 1.378, -18.302], [-7.246, 1.398, -18.311], [-15.597, 5.813, -18.284], [-15.602, 2.865, -18.281], [-0.761, 2.853, -16.977], [-6.366, 2.863, -16.985], [-3.583, 4.347, -16.977], [-3.566, 1.382, -16.974], [-11.871, 2.875, -16.965], [-9.107, 4.362, -16.969], [-9.123, 1.402, -16.961], [-11.924, 5.813, -16.948], [-14.673, 1.392, -16.936], [-0.779, 5.81, -16.922], [-6.356, 5.807, -16.936], [-14.674, 4.347, -16.904], [-10.932, 1.388, -16.01], [-2.565, 2.899, -15.977], [-13.693, 2.897, -15.932], [-5.366, 1.375, -15.916], [-5.391, 4.339, -15.905], [-8.184, 5.83, -15.905], [-8.197, 2.898, -15.893], [-10.992, 4.366, -15.879], [-16.495, 1.363, -15.869], [-2.674, 5.788, -15.825], [-16.596, 4.339, -15.809], [-13.797, 5.802, -15.788], [-4.635, 5.772, -14.076], [-1.806, 4.27, -14.045], [-15.676, 5.791, -14.015], [-12.603, 4.356, -13.903], [-8.402, 4.59, -13.773], [-1.842, 1.674, -13.633], [-10.272, 2.74, -13.596], [-6.339, 2.612, -13.572], [-15.112, 2.702, -13.535], [-12.589, 5.843, -11.697], [-4.256, 5.9, -11.52], [-8.351, 5.875, -11.504], [-10.475, 1.411, -11.482], [-16.475, 5.827, -11.451], [-14.536, 1.587, -11.331], [-6.324, 1.516, -11.317], [-2.004, 1.198, -11.241], [-12.491, 4.493, -9.475], [-4.197, 4.382, -9.457], [-8.388, 4.425, -9.404], [-2.068, 2.963, -9.407], [-10.468, 2.94, -9.407], [-16.63, 4.355, -9.384], [-6.311, 2.975, -9.267], [-14.508, 2.976, -9.244], [-4.155, 5.88, -7.333], [-2.087, 1.482, -7.319], [-12.488, 5.891, -7.312], [-10.436, 1.491, -7.312], [-0.008, 5.902, -7.313], [-8.373, 5.901, -7.3], [-6.26, 1.432, -7.267], [-14.586, 1.431, -7.257], [-10.436, 2.952, -5.218], [-6.262, 2.952, -5.218], [-2.087, 2.952, -5.218], [-14.611, 2.952, -5.218], [-12.524, 4.428, -5.218], [-8.349, 4.428, -5.218], [-4.174, 4.428, -5.218], [0.0, 4.428, -5.218], [-8.349, 0.0, -3.131], [-4.174, 0.0, -3.131], [0.0, 0.0, -3.131], [-12.524, 0.0, -3.131], [-10.436, 1.476, -3.131], [-6.262, 1.476, -3.131], [-2.087, 1.476, -3.131], [-14.611, 1.476, -3.131], [-6.262, 2.952, -1.044], [-2.087, 2.952, -1.044], [-14.611, 2.952, -1.044], [-10.436, 2.952, -1.044], [-8.349, 4.428, -1.044], [-4.174, 4.428, -1.044], [0.0, 4.428, -1.044], [-12.524, 4.428, -1.044], [-4.174, 0.0, 1.044], [0.0, 0.0, 1.044], [-12.524, 0.0, 1.044], [-8.349, 0.0, 1.044], [-6.262, 1.476, 1.044], [-2.087, 1.476, 1.044], [-14.611, 1.476, 1.044], [-10.436, 1.476, 1.044], [-2.087, 2.952, 3.131], [-14.611, 2.952, 3.131], [-10.436, 2.952, 3.131], [-6.262, 2.952, 3.131], [-4.174, 4.428, 3.131], [0.0, 4.428, 3.131], [-12.524, 4.428, 3.131], [-8.349, 4.428, 3.131], [0.0, 0.0, 5.218], [-12.524, 0.0, 5.218], [-8.349, 0.0, 5.218], [-4.174, 0.0, 5.218], [-2.087, 1.476, 5.218], [-14.611, 1.476, 5.218], [-10.436, 1.476, 5.218], [-6.262, 1.476, 5.218], [-8.38, 4.401, 7.272], [-0.015, 4.387, 7.272], [-14.598, 2.957, 7.296], [-12.51, 4.419, 7.293], [-6.263, 2.97, 7.299], [-4.164, 4.423, 7.31], [-2.102, 2.912, 7.337], [-10.461, 2.914, 7.336], [-8.433, 0.071, 9.255], [-16.682, 5.908, 9.295], [-14.573, 1.404, 9.344], [-4.198, 0.009, 9.378], [-12.483, 5.865, 9.38], [-6.299, 1.438, 9.373], [-2.084, 1.44, 9.479], [-10.477, 1.547, 9.522], [-16.592, 4.338, 11.274], [-8.325, 4.535, 11.304], [-4.243, 4.284, 11.336], [-6.398, 2.914, 11.425], [-12.6, 4.383, 11.457], [-14.59, 2.786, 11.454], [-2.041, 3.012, 11.516], [-10.396, 3.048, 11.727], [-7.804, 5.594, 13.564], [-16.238, 5.204, 13.575], [-12.753, 5.709, 13.631], [-4.583, 4.902, 13.71], [-14.839, 1.61, 13.812], [-10.346, 1.404, 13.983], [-6.917, 2.745, 14.034], [-2.052, 0.215, 14.075], [-2.062, 2.537, 14.076], [-10.32, 4.306, 14.209], [-9.162, 2.87, 15.868], [-6.384, 4.328, 15.945], [-0.904, 4.382, 15.954], [-14.768, 2.911, 15.95], [-6.419, 1.369, 15.961], [-14.7, 5.868, 15.958], [-9.26, 5.825, 15.97], [-11.92, 1.428, 15.989], [-0.87, 1.418, 15.993], [-3.611, 2.894, 16.011], [-11.92, 4.358, 16.052], [-3.588, 5.849, 16.088], [-16.582, 2.907, 16.987], [-8.245, 4.346, 16.999], [-8.233, 1.391, 17.003], [-16.588, 5.84, 17.01], [-13.813, 1.442, 17.023], [-13.823, 4.373, 17.03], [-5.474, 2.856, 17.039], [-5.464, 5.814, 17.064], [-2.686, 4.353, 17.072], [-11.042, 5.852, 17.077], [-11.0, 2.869, 17.076], [-2.668, 1.436, 17.105], [-15.686, 4.377, 18.367], [-7.338, 5.822, 18.375], [-7.342, 2.877, 18.376], [-15.691, 1.419, 18.378], [-12.916, 2.894, 18.394], [-12.915, 5.849, 18.396], [-10.112, 1.412, 18.401], [-4.579, 4.355, 18.414], [-4.575, 1.408, 18.416], [-10.103, 4.351, 18.408], [-1.774, 2.897, 18.423], [-1.761, 5.843, 18.427], [-14.75, 5.847, 19.589], [-14.75, 2.892, 19.59], [-0.825, 1.416, 19.607], [-3.617, 5.834, 19.616], [-0.823, 4.368, 19.606], [-3.616, 2.884, 19.617], [-6.405, 1.403, 19.602], [-9.172, 5.832, 19.602], [-6.402, 4.352, 19.6], [-9.171, 2.882, 19.599], [-11.963, 1.414, 19.6], [-11.963, 4.366, 19.599], [-16.599, 2.894, 20.865], [-16.599, 5.846, 20.868], [-2.699, 4.365, 20.886], [-5.476, 2.883, 20.881], [-2.697, 1.412, 20.884], [-5.475, 5.836, 20.88], [-8.25, 4.36, 20.868], [-11.043, 2.89, 20.869], [-8.249, 1.407, 20.865], [-11.04, 5.84, 20.869], [-13.821, 4.37, 20.862], [-13.822, 1.418, 20.863], [-15.671, 1.416, 22.112], [-15.672, 4.367, 22.112], [-1.76, 2.889, 22.124], [-4.543, 1.408, 22.129], [-1.759, 5.84, 22.124], [-4.543, 4.36, 22.129], [-7.321, 2.884, 22.121], [-10.106, 1.41, 22.114], [-7.321, 5.835, 22.121], [-10.106, 4.362, 22.114], [-12.892, 2.89, 22.111], [-12.891, 5.842, 22.111], [-0.824, 4.37, 23.364], [-0.828, 1.415, 23.366], [-3.613, 5.842, 23.38], [-6.387, 4.363, 23.37], [-3.611, 2.888, 23.381], [-6.392, 1.41, 23.372], [-9.171, 5.841, 23.36], [-11.96, 4.368, 23.359], [-9.172, 2.886, 23.359], [-11.957, 1.414, 23.356], [-14.74, 5.846, 23.354], [-14.736, 2.894, 23.351], [-16.602, 2.894, 24.631], [-16.599, 5.846, 24.63], [-2.692, 4.364, 24.649], [-5.466, 2.887, 24.648], [-2.685, 1.413, 24.642], [-5.463, 5.836, 24.649], [-8.252, 4.361, 24.634], [-11.036, 2.889, 24.623], [-8.246, 1.409, 24.632], [-11.038, 5.839, 24.626], [-13.818, 4.368, 24.624], [-13.815, 1.415, 24.624]]}, "structure_relaxed_in_r2scan": {"lattice_angstrom": [[0.0, 5.904, 0.0], [-16.698, 0.0, 0.0], [-5.621, -1.486, 44.108]], "species": ["Ti", "Ti", "Ti", "Ti", "Ti", "Ti", "Ti", "Ti", "Ti", "Ti", "Ti", "Ti", "C", "C", "C", "C", "C", "C", "C", "C", "C", "C", "C", "C", "Ti", "Ti", "Ti", "Ti", "Ti", "Ti", "Ti", "Ti", "Ti", "Ti", "Ti", "Ti", "P", "P", "P", "P", "P", "In", "In", "In", "In", "In", "In", "In", "P", "In", "P", "P", "P", "P", "P", "P", "In", "In", "P", "In", "In", "In", "P", "In", "P", "In", "In", "P", "P", "In", "In", "In", "In", "P", "P", "P", "P", "In", "In", "In", "In", "P", "P", "P", "P", "In", "In", "In", "In", "P", "P", "P", "P", "In", "In", "In", "In", "P", "P", "P", "P", "In", "In", "In", "In", "P", "P", "P", "P", "In", "In", "In", "In", "P", "P", "P", "P", "P", "P", "In", "P", "In", "P", "In", "In", "In", "In", "P", "In", "In", "P", "P", "P", "P", "P", "P", "In", "P", "In", "In", "In", "In", "In", "In", "In", "P", "P", "P", "P", "P", "P", "Ti", "Ti", "Ti", "Ti", "Ti", "Ti", "Ti", "Ti", "Ti", "Ti", "Ti", "Ti", "C", "C", "C", "C", "C", "C", "C", "C", "C", "C", "C", "C", "Ti", "Ti", "Ti", "Ti", "Ti", "Ti", "Ti", "Ti", "Ti", "Ti", "Ti", "Ti", "C", "C", "C", "C", "C", "C", "C", "C", "C", "C", "C", "C", "Ti", "Ti", "Ti", "Ti", "Ti", "Ti", "Ti", "Ti", "Ti", "Ti", "Ti", "Ti", "C", "C", "C", "C", "C", "C", "C", "C", "C", "C", "C", "C", "Ti", "Ti", "Ti", "Ti", "Ti", "Ti", "Ti", "Ti", "Ti", "Ti", "Ti", "Ti", "C", "C", "C", "C", "C", "C", "C", "C", "C", "C", "C", "C"], "cartesian_positions_angstrom": [[-10.052, 5.854, -18.334], [-4.469, 5.845, -18.336], [-10.049, 2.915, -18.324], [-1.686, 4.381, -18.326], [-12.837, 4.391, -18.307], [-4.489, 2.894, -18.329], [-7.268, 4.378, -18.312], [-12.847, 1.416, -18.313], [-1.696, 1.416, -18.316], [-7.268, 1.433, -18.318], [-15.616, 5.842, -18.29], [-15.611, 2.891, -18.299], [-0.804, 2.876, -16.976], [-6.398, 2.9, -16.986], [-3.591, 4.377, -16.998], [-3.599, 1.419, -16.997], [-11.898, 2.906, -16.964], [-9.133, 4.394, -16.953], [-9.165, 1.443, -16.973], [-11.943, 5.843, -16.969], [-14.714, 1.431, -16.962], [-0.787, 5.844, -16.946], [-6.377, 5.836, -16.926], [-14.692, 4.387, -16.919], [-10.97, 1.409, -15.981], [-2.589, 2.922, -15.971], [-13.71, 2.913, -15.943], [-5.374, 1.407, -15.923], [-5.386, 4.346, -15.895], [-8.216, 5.887, -15.886], [-8.197, 2.921, -15.897], [-10.988, 4.409, -15.859], [-16.499, 1.397, -15.88], [-2.674, 5.834, -15.856], [-16.592, 4.364, -15.836], [-13.769, 5.861, -15.783], [-4.603, 5.822, -14.099], [-1.888, 4.341, -14.045], [-15.712, 5.725, -14.011], [-12.631, 4.411, -13.944], [-8.394, 4.591, -13.789], [-1.72, 1.734, -13.655], [-10.174, 2.69, -13.604], [-6.371, 2.54, -13.604], [-15.003, 2.568, -13.561], [-12.57, 5.806, -11.706], [-4.23, 5.916, -11.541], [-8.336, 5.851, -11.502], [-10.456, 1.39, -11.482], [-16.483, 5.799, -11.444], [-14.53, 1.521, -11.308], [-6.315, 1.494, -11.322], [-1.982, 1.204, -11.266], [-12.476, 4.47, -9.462], [-4.183, 4.382, -9.469], [-8.383, 4.402, -9.393], [-2.062, 2.944, -9.417], [-10.459, 2.912, -9.409], [-16.627, 4.333, -9.373], [-6.294, 2.968, -9.284], [-14.497, 2.956, -9.254], [-4.152, 5.871, -7.349], [-2.087, 1.476, -7.313], [-12.485, 5.883, -7.322], [-10.433, 1.482, -7.3], [-0.004, 5.896, -7.328], [-8.365, 5.898, -7.311], [-6.253, 1.434, -7.268], [-14.583, 1.426, -7.249], [-10.436, 2.952, -5.218], [-6.262, 2.952, -5.218], [-2.087, 2.952, -5.218], [-14.611, 2.952, -5.218], [-12.524, 4.428, -5.218], [-8.349, 4.428, -5.218], [-4.174, 4.428, -5.218], [0.0, 4.428, -5.218], [-8.349, 0.0, -3.131], [-4.174, 0.0, -3.131], [0.0, 0.0, -3.131], [-12.524, 0.0, -3.131], [-10.436, 1.476, -3.131], [-6.262, 1.476, -3.131], [-2.087, 1.476, -3.131], [-14.611, 1.476, -3.131], [-6.262, 2.952, -1.044], [-2.087, 2.952, -1.044], [-14.611, 2.952, -1.044], [-10.436, 2.952, -1.044], [-8.349, 4.428, -1.044], [-4.174, 4.428, -1.044], [0.0, 4.428, -1.044], [-12.524, 4.428, -1.044], [-4.174, 0.0, 1.044], [0.0, 0.0, 1.044], [-12.524, 0.0, 1.044], [-8.349, 0.0, 1.044], [-6.262, 1.476, 1.044], [-2.087, 1.476, 1.044], [-14.611, 1.476, 1.044], [-10.436, 1.476, 1.044], [-2.087, 2.952, 3.131], [-14.611, 2.952, 3.131], [-10.436, 2.952, 3.131], [-6.262, 2.952, 3.131], [-4.174, 4.428, 3.131], [0.0, 4.428, 3.131], [-12.524, 4.428, 3.131], [-8.349, 4.428, 3.131], [0.0, 0.0, 5.218], [-12.524, 0.0, 5.218], [-8.349, 0.0, 5.218], [-4.174, 0.0, 5.218], [-2.087, 1.476, 5.218], [-14.611, 1.476, 5.218], [-10.436, 1.476, 5.218], [-6.262, 1.476, 5.218], [-8.373, 4.41, 7.279], [-0.014, 4.39, 7.274], [-14.596, 2.959, 7.305], [-12.503, 4.417, 7.285], [-6.256, 2.974, 7.309], [-4.158, 4.427, 7.309], [-2.094, 2.909, 7.347], [-10.451, 2.912, 7.346], [-8.422, 0.074, 9.276], [-16.674, 5.881, 9.327], [-14.572, 1.382, 9.321], [-4.177, 0.011, 9.387], [-12.472, 5.862, 9.378], [-6.283, 1.442, 9.372], [-2.066, 1.444, 9.481], [-10.466, 1.556, 9.533], [-16.562, 4.299, 11.304], [-8.3, 4.562, 11.34], [-4.208, 4.317, 11.361], [-6.358, 2.961, 11.397], [-12.602, 4.344, 11.426], [-14.576, 2.711, 11.465], [-2.033, 3.003, 11.542], [-10.376, 3.067, 11.757], [-7.785, 5.642, 13.605], [-16.193, 5.099, 13.634], [-12.903, 5.438, 13.684], [-4.61, 5.012, 13.726], [-14.776, 1.608, 13.848], [-10.257, 1.518, 14.054], [-6.722, 2.74, 14.011], [-2.037, 0.255, 14.084], [-2.001, 2.621, 14.113], [-10.315, 4.232, 14.243], [-9.191, 2.885, 15.938], [-6.376, 4.331, 15.949], [-0.921, 4.38, 15.966], [-14.744, 2.933, 15.963], [-6.405, 1.37, 15.975], [-14.708, 5.874, 15.957], [-9.273, 5.839, 15.96], [-11.947, 1.454, 15.954], [-0.886, 1.423, 16.007], [-3.628, 2.878, 16.001], [-11.956, 4.368, 16.081], [-3.612, 5.844, 16.101], [-16.569, 2.914, 16.999], [-8.236, 4.364, 17.033], [-8.222, 1.394, 17.021], [-16.592, 5.844, 17.029], [-13.816, 1.448, 17.04], [-13.829, 4.398, 17.074], [-5.484, 2.864, 17.061], [-5.463, 5.81, 17.087], [-2.694, 4.357, 17.077], [-11.047, 5.86, 17.072], [-11.013, 2.877, 17.097], [-2.672, 1.437, 17.115], [-15.694, 4.386, 18.381], [-7.353, 5.825, 18.379], [-7.346, 2.884, 18.38], [-15.682, 1.425, 18.38], [-12.914, 2.901, 18.408], [-12.912, 5.864, 18.406], [-10.124, 1.42, 18.412], [-4.581, 4.351, 18.429], [-4.58, 1.406, 18.424], [-10.112, 4.363, 18.425], [-1.783, 2.895, 18.434], [-1.764, 5.847, 18.441], [-14.75, 5.857, 19.588], [-14.75, 2.9, 19.59], [-0.829, 1.42, 19.599], [-3.621, 5.836, 19.613], [-0.822, 4.371, 19.597], [-3.613, 2.886, 19.605], [-6.404, 1.408, 19.599], [-9.175, 5.841, 19.596], [-6.403, 4.356, 19.594], [-9.178, 2.888, 19.593], [-11.961, 1.424, 19.597], [-11.965, 4.375, 19.602], [-16.605, 2.895, 20.86], [-16.606, 5.849, 20.864], [-2.704, 4.366, 20.881], [-5.489, 2.883, 20.874], [-2.704, 1.412, 20.88], [-5.484, 5.838, 20.87], [-8.255, 4.363, 20.862], [-11.046, 2.895, 20.865], [-8.256, 1.41, 20.854], [-11.047, 5.846, 20.865], [-13.827, 4.374, 20.857], [-13.831, 1.422, 20.856], [-15.678, 1.42, 22.096], [-15.68, 4.371, 22.097], [-1.766, 2.892, 22.106], [-4.549, 1.411, 22.104], [-1.766, 5.842, 22.103], [-4.551, 4.363, 22.107], [-7.327, 2.888, 22.098], [-10.114, 1.416, 22.098], [-7.33, 5.837, 22.101], [-10.112, 4.366, 22.097], [-12.899, 2.896, 22.097], [-12.901, 5.847, 22.098], [-0.835, 4.371, 23.335], [-0.842, 1.418, 23.342], [-3.625, 5.84, 23.35], [-6.394, 4.363, 23.338], [-3.617, 2.887, 23.348], [-6.4, 1.408, 23.341], [-9.179, 5.843, 23.326], [-11.967, 4.369, 23.332], [-9.179, 2.886, 23.326], [-11.972, 1.418, 23.328], [-14.751, 5.848, 23.33], [-14.748, 2.893, 23.329], [-16.618, 2.896, 24.605], [-16.612, 5.848, 24.596], [-2.703, 4.365, 24.614], [-5.484, 2.888, 24.614], [-2.704, 1.415, 24.606], [-5.474, 5.838, 24.607], [-8.264, 4.361, 24.6], [-11.055, 2.894, 24.599], [-8.259, 1.409, 24.594], [-11.054, 5.84, 24.597], [-13.838, 4.37, 24.605], [-13.829, 1.42, 24.595]]}}, {"contact_face": "(100)", "contact_strains_percent": [2.3, -3.5], "area_angstrom2": 73.9, "formula": "C49In38P40Ti57", "electron_barrier_eV": 0.28, "hole_barrier_eV": 1.06, "interface_energy_J_per_m2": 0.9, "k_mesh": [4, 2, 1], "largest_force_eV_per_angstrom": 0.117, "relaxation_settled": true, "thickest_mixed_layer_angstrom": 1.1, "contact_atoms": 106, "contact_atoms_over_3.6_angstrom_from_the_semiconductors": 68, "structure_from_the_learned_potential": {"lattice_angstrom": [[0.0, 5.904, 0.0], [-12.523, 0.0, 0.0], [3.391, 2.776, 42.141]], "species": ["Ti", "Ti", "Ti", "C", "Ti", "Ti", "Ti", "C", "C", "C", "C", "C", "Ti", "C", "Ti", "C", "Ti", "Ti", "Ti", "Ti", "Ti", "Ti", "Ti", "Ti", "C", "C", "C", "C", "C", "C", "P", "P", "P", "Ti", "In", "In", "In", "P", "P", "In", "P", "In", "P", "P", "In", "In", "In", "P", "In", "P", "P", "In", "In", "P", "In", "In", "In", "P", "P", "P", "In", "In", "In", "P", "P", "P", "In", "In", "In", "P", "P", "P", "In", "In", "In", "P", "P", "P", "In", "In", "In", "P", "P", "P", "In", "In", "In", "P", "P", "P", "P", "P", "In", "In", "In", "P", "P", "In", "In", "P", "P", "In", "In", "In", "In", "P", "P", "P", "P", "C", "C", "C", "Ti", "Ti", "Ti", "Ti", "Ti", "Ti", "Ti", "Ti", "C", "C", "C", "C", "C", "C", "C", "C", "Ti", "Ti", "Ti", "Ti", "Ti", "Ti", "Ti", "Ti", "C", "C", "C", "C", "C", "C", "C", "C", "Ti", "Ti", "Ti", "Ti", "Ti", "Ti", "Ti", "Ti", "C", "C", "C", "C", "C", "C", "C", "C", "Ti", "Ti", "Ti", "Ti", "Ti", "Ti", "Ti", "Ti", "C", "C", "C", "C", "C", "C", "C", "C", "Ti", "Ti", "Ti", "Ti", "Ti", "Ti", "Ti", "Ti"], "cartesian_positions_angstrom": [[-1.312, 3.236, -17.988], [-7.577, 0.288, -17.971], [-10.71, 3.241, -17.912], [-2.87, 1.762, -17.875], [-4.44, 3.238, -17.908], [-4.442, 0.279, -17.905], [-10.7, 0.285, -17.902], [-12.276, 1.774, -17.843], [-2.859, 4.705, -17.832], [-6.026, 4.723, -17.826], [-9.133, 4.716, -17.825], [-6.026, 1.744, -17.823], [-7.577, 3.236, -17.863], [-9.129, 1.756, -17.814], [-1.31, 0.284, -17.866], [-12.278, 4.694, -17.815], [-3.001, 1.782, -15.829], [-12.162, 1.733, -15.8], [-9.222, 4.694, -15.775], [-5.949, 4.656, -15.775], [-5.951, 1.827, -15.761], [-9.208, 1.8, -15.742], [-12.191, 4.768, -15.745], [-2.921, 4.723, -15.752], [-4.449, 0.279, -15.705], [-4.46, 3.245, -15.702], [-10.72, 0.292, -15.686], [-1.28, 0.296, -15.653], [-7.561, 3.242, -15.633], [-10.702, 3.242, -15.577], [-7.583, 0.289, -14.722], [-1.327, 3.168, -14.578], [-3.937, 0.255, -13.964], [-1.591, 0.835, -13.729], [-7.581, 3.451, -13.323], [-10.769, 3.544, -13.21], [-8.297, 5.876, -11.594], [-10.417, 1.492, -11.575], [-6.386, 1.716, -11.556], [-12.281, 5.62, -11.537], [-1.916, 1.342, -11.368], [-4.267, 0.322, -11.298], [-4.196, 4.409, -9.477], [-8.39, 4.491, -9.399], [-10.377, 2.866, -9.395], [-2.031, 2.977, -9.392], [-6.343, 2.996, -9.361], [-12.438, 4.373, -9.341], [-4.171, 5.88, -7.331], [-6.251, 1.475, -7.313], [-2.098, 1.481, -7.312], [0.0, 5.915, -7.297], [-8.346, 5.91, -7.285], [-10.426, 1.46, -7.284], [-10.436, 2.952, -5.218], [-6.262, 2.952, -5.218], [-2.087, 2.952, -5.218], [0.0, 4.428, -5.218], [-8.349, 4.428, -5.218], [-4.174, 4.428, -5.218], [-8.349, 0.0, -3.131], [-4.174, 0.0, -3.131], [0.0, 0.0, -3.131], [-10.436, 1.476, -3.131], [-6.262, 1.476, -3.131], [-2.087, 1.476, -3.131], [-6.262, 2.952, -1.044], [-2.087, 2.952, -1.044], [-10.436, 2.952, -1.044], [-8.349, 4.428, -1.044], [-4.174, 4.428, -1.044], [0.0, 4.428, -1.044], [-4.174, 0.0, 1.044], [0.0, 0.0, 1.044], [-8.349, 0.0, 1.044], [-6.262, 1.476, 1.044], [-2.087, 1.476, 1.044], [-10.436, 1.476, 1.044], [-2.087, 2.952, 3.131], [-10.436, 2.952, 3.131], [-6.262, 2.952, 3.131], [-4.174, 4.428, 3.131], [0.0, 4.428, 3.131], [-8.349, 4.428, 3.131], [0.0, 0.0, 5.218], [-8.349, 0.0, 5.218], [-4.174, 0.0, 5.218], [-2.087, 1.476, 5.218], [-10.436, 1.476, 5.218], [-6.262, 1.476, 5.218], [-8.361, 4.358, 7.228], [-0.001, 4.372, 7.249], [-6.217, 2.988, 7.282], [-2.14, 2.987, 7.288], [-10.448, 2.877, 7.311], [-4.178, 4.573, 7.5], [-10.443, 1.217, 9.301], [-8.263, 5.703, 9.389], [-0.113, 5.72, 9.414], [-6.409, 1.604, 9.438], [-1.959, 1.62, 9.463], [-4.183, 0.31, 9.703], [-7.565, 3.334, 10.99], [-0.908, 3.41, 11.012], [-10.505, 2.716, 11.371], [-4.135, 0.057, 12.326], [-4.143, 3.073, 12.624], [-7.377, 0.109, 12.668], [-10.492, 0.146, 12.691], [-1.064, 3.062, 13.341], [-7.292, 3.061, 13.361], [-1.018, 0.114, 13.427], [-2.47, 1.561, 13.463], [-5.804, 1.621, 13.454], [-12.153, 4.546, 13.479], [-8.887, 4.427, 13.472], [-5.815, 4.493, 13.476], [-2.463, 4.56, 13.494], [-8.832, 1.677, 13.521], [-12.174, 1.588, 13.534], [-5.733, 1.573, 15.504], [-8.894, 4.541, 15.51], [-2.641, 1.581, 15.525], [-5.737, 4.549, 15.516], [-11.997, 4.531, 15.534], [-2.637, 4.542, 15.54], [-8.887, 1.584, 15.544], [-12.002, 1.594, 15.561], [-10.447, 0.114, 15.618], [-7.312, 3.068, 15.609], [-4.176, 3.064, 15.616], [-1.057, 3.069, 15.64], [-1.061, 0.112, 15.642], [-7.309, 0.112, 15.642], [-4.183, 0.113, 15.696], [-10.45, 3.066, 15.7], [-10.444, 0.108, 17.721], [-7.314, 0.109, 17.721], [-4.187, 0.109, 17.729], [-1.054, 0.109, 17.754], [-10.444, 3.062, 17.739], [-7.314, 3.061, 17.731], [-4.186, 3.06, 17.718], [-1.055, 3.061, 17.746], [-8.874, 1.587, 17.762], [-5.754, 1.596, 17.755], [-2.613, 1.592, 17.763], [-12.017, 1.584, 17.771], [-8.876, 4.541, 17.76], [-5.755, 4.531, 17.758], [-2.612, 4.535, 17.767], [-12.016, 4.545, 17.768], [-8.878, 4.537, 19.918], [-5.749, 4.536, 19.923], [-2.622, 4.535, 19.928], [-12.009, 4.536, 19.921], [-8.878, 1.582, 19.924], [-5.749, 1.584, 19.92], [-2.623, 1.584, 19.925], [-12.009, 1.583, 19.927], [-7.312, 0.111, 19.924], [-4.184, 0.111, 19.929], [-1.055, 0.111, 19.93], [-10.444, 0.111, 19.921], [-7.313, 3.063, 19.922], [-4.186, 3.063, 19.923], [-1.054, 3.062, 19.929], [-10.443, 3.063, 19.93], [-7.315, 3.058, 22.109], [-4.186, 3.059, 22.119], [-1.054, 3.057, 22.107], [-10.441, 3.057, 22.105], [-7.312, 0.108, 22.114], [-4.185, 0.107, 22.121], [-1.057, 0.107, 22.108], [-10.443, 0.107, 22.11], [-5.752, 4.545, 22.092], [-2.616, 4.545, 22.092], [-12.014, 4.528, 22.082], [-8.874, 4.528, 22.085], [-5.752, 1.58, 22.088], [-2.616, 1.578, 22.091], [-12.012, 1.594, 22.089], [-8.875, 1.595, 22.089]]}, "structure_relaxed_in_r2scan": {"lattice_angstrom": [[0.0, 5.904, 0.0], [-12.523, 0.0, 0.0], [3.396, 2.794, 42.134]], "species": ["Ti", "Ti", "Ti", "C", "Ti", "Ti", "Ti", "C", "C", "C", "C", "C", "Ti", "C", "Ti", "C", "Ti", "Ti", "Ti", "Ti", "Ti", "Ti", "Ti", "Ti", "C", "C", "C", "C", "C", "C", "P", "P", "P", "Ti", "In", "In", "In", "P", "P", "In", "P", "In", "P", "P", "In", "In", "In", "P", "In", "P", "P", "In", "In", "P", "In", "In", "In", "P", "P", "P", "In", "In", "In", "P", "P", "P", "In", "In", "In", "P", "P", "P", "In", "In", "In", "P", "P", "P", "In", "In", "In", "P", "P", "P", "In", "In", "In", "P", "P", "P", "P", "P", "In", "In", "In", "P", "P", "In", "In", "P", "P", "In", "In", "In", "In", "P", "P", "P", "P", "C", "C", "C", "Ti", "Ti", "Ti", "Ti", "Ti", "Ti", "Ti", "Ti", "C", "C", "C", "C", "C", "C", "C", "C", "Ti", "Ti", "Ti", "Ti", "Ti", "Ti", "Ti", "Ti", "C", "C", "C", "C", "C", "C", "C", "C", "Ti", "Ti", "Ti", "Ti", "Ti", "Ti", "Ti", "Ti", "C", "C", "C", "C", "C", "C", "C", "C", "Ti", "Ti", "Ti", "Ti", "Ti", "Ti", "Ti", "Ti", "C", "C", "C", "C", "C", "C", "C", "C", "Ti", "Ti", "Ti", "Ti", "Ti", "Ti", "Ti", "Ti"], "cartesian_positions_angstrom": [[-1.311, 3.215, -17.992], [-7.582, 0.27, -17.957], [-10.723, 3.221, -17.929], [-2.872, 1.75, -17.856], [-4.43, 3.22, -17.92], [-4.455, 0.262, -17.891], [-10.69, 0.266, -17.92], [-12.271, 1.756, -17.843], [-2.866, 4.684, -17.832], [-6.022, 4.704, -17.809], [-9.14, 4.701, -17.829], [-6.027, 1.733, -17.805], [-7.581, 3.226, -17.877], [-9.135, 1.744, -17.814], [-1.316, 0.261, -17.878], [-12.279, 4.68, -17.816], [-3.008, 1.741, -15.791], [-12.169, 1.704, -15.795], [-9.234, 4.667, -15.774], [-5.944, 4.634, -15.744], [-5.96, 1.809, -15.74], [-9.213, 1.778, -15.745], [-12.203, 4.745, -15.736], [-2.919, 4.688, -15.733], [-4.457, 0.256, -15.678], [-4.453, 3.22, -15.708], [-10.726, 0.268, -15.692], [-1.27, 0.267, -15.646], [-7.569, 3.217, -15.581], [-10.708, 3.213, -15.615], [-7.578, 0.26, -14.79], [-1.321, 3.12, -14.623], [-3.903, 0.171, -13.938], [-1.564, 0.736, -13.7], [-7.537, 3.662, -13.262], [-10.649, 3.582, -13.202], [-8.266, 5.941, -11.505], [-10.432, 1.489, -11.598], [-6.401, 1.786, -11.581], [-12.317, 5.616, -11.581], [-1.945, 1.424, -11.399], [-4.286, 0.363, -11.322], [-4.199, 4.45, -9.475], [-8.399, 4.5, -9.361], [-10.399, 2.873, -9.421], [-2.05, 2.988, -9.39], [-6.338, 3.019, -9.366], [-12.461, 4.39, -9.36], [-4.172, 5.891, -7.332], [-6.254, 1.486, -7.313], [-2.096, 1.485, -7.313], [0.003, 5.914, -7.309], [-8.352, 5.93, -7.273], [-10.433, 1.477, -7.29], [-10.436, 2.952, -5.218], [-6.262, 2.952, -5.218], [-2.087, 2.952, -5.218], [0.0, 4.428, -5.218], [-8.349, 4.428, -5.218], [-4.174, 4.428, -5.218], [-8.349, 0.0, -3.131], [-4.174, 0.0, -3.131], [0.0, 0.0, -3.131], [-10.436, 1.476, -3.131], [-6.262, 1.476, -3.131], [-2.087, 1.476, -3.131], [-6.262, 2.952, -1.044], [-2.087, 2.952, -1.044], [-10.436, 2.952, -1.044], [-8.349, 4.428, -1.044], [-4.174, 4.428, -1.044], [0.0, 4.428, -1.044], [-4.174, 0.0, 1.044], [0.0, 0.0, 1.044], [-8.349, 0.0, 1.044], [-6.262, 1.476, 1.044], [-2.087, 1.476, 1.044], [-10.436, 1.476, 1.044], [-2.087, 2.952, 3.131], [-10.436, 2.952, 3.131], [-6.262, 2.952, 3.131], [-4.174, 4.428, 3.131], [0.0, 4.428, 3.131], [-8.349, 4.428, 3.131], [0.0, 0.0, 5.218], [-8.349, 0.0, 5.218], [-4.174, 0.0, 5.218], [-2.087, 1.476, 5.218], [-10.436, 1.476, 5.218], [-6.262, 1.476, 5.218], [-8.371, 4.342, 7.201], [0.006, 4.371, 7.24], [-6.223, 2.981, 7.3], [-2.128, 2.991, 7.294], [-10.456, 2.858, 7.328], [-4.179, 4.572, 7.488], [-10.441, 1.214, 9.315], [-8.239, 5.716, 9.336], [-0.13, 5.748, 9.391], [-6.414, 1.612, 9.462], [-1.961, 1.629, 9.459], [-4.181, 0.29, 9.676], [-7.589, 3.371, 10.967], [-0.904, 3.415, 11.002], [-10.509, 2.727, 11.39], [-4.108, 0.052, 12.296], [-4.117, 3.085, 12.559], [-7.355, 0.125, 12.819], [-10.494, 0.141, 12.687], [-1.067, 3.05, 13.369], [-7.279, 3.061, 13.402], [-1.031, 0.114, 13.463], [-2.488, 1.554, 13.476], [-5.767, 1.64, 13.442], [-12.147, 4.531, 13.451], [-8.882, 4.418, 13.457], [-5.792, 4.486, 13.457], [-2.469, 4.56, 13.484], [-8.84, 1.694, 13.512], [-12.176, 1.585, 13.522], [-5.726, 1.579, 15.513], [-8.891, 4.538, 15.513], [-2.632, 1.586, 15.549], [-5.73, 4.546, 15.521], [-11.995, 4.528, 15.534], [-2.629, 4.537, 15.555], [-8.88, 1.581, 15.551], [-11.999, 1.591, 15.566], [-10.448, 0.113, 15.656], [-7.296, 3.067, 15.63], [-4.16, 3.06, 15.678], [-1.058, 3.066, 15.653], [-1.054, 0.106, 15.657], [-7.312, 0.111, 15.656], [-4.18, 0.111, 15.713], [-10.448, 3.064, 15.71], [-10.441, 0.111, 17.74], [-7.31, 0.111, 17.735], [-4.181, 0.11, 17.737], [-1.049, 0.111, 17.762], [-10.441, 3.065, 17.742], [-7.304, 3.063, 17.744], [-4.182, 3.062, 17.745], [-1.054, 3.062, 17.757], [-8.866, 1.587, 17.784], [-5.755, 1.59, 17.794], [-2.605, 1.587, 17.796], [-12.018, 1.584, 17.793], [-8.867, 4.539, 17.786], [-5.755, 4.534, 17.797], [-2.606, 4.534, 17.799], [-12.016, 4.541, 17.788], [-8.876, 4.538, 19.922], [-5.744, 4.538, 19.93], [-2.618, 4.537, 19.937], [-12.006, 4.538, 19.927], [-8.877, 1.585, 19.928], [-5.744, 1.588, 19.927], [-2.618, 1.586, 19.936], [-12.006, 1.585, 19.933], [-7.313, 0.111, 19.928], [-4.181, 0.11, 19.945], [-1.048, 0.11, 19.933], [-10.443, 0.112, 19.913], [-7.311, 3.062, 19.927], [-4.18, 3.061, 19.924], [-1.051, 3.062, 19.935], [-10.44, 3.062, 19.943], [-7.316, 3.062, 22.106], [-4.179, 3.063, 22.131], [-1.046, 3.061, 22.116], [-10.44, 3.061, 22.101], [-7.306, 0.111, 22.108], [-4.18, 0.112, 22.117], [-1.059, 0.111, 22.108], [-10.44, 0.108, 22.116], [-5.747, 4.544, 22.076], [-2.613, 4.542, 22.081], [-12.014, 4.529, 22.072], [-8.873, 4.529, 22.066], [-5.75, 1.583, 22.07], [-2.612, 1.581, 22.079], [-12.013, 1.596, 22.075], [-8.871, 1.594, 22.07]]}}], "notes_on_the_results": {"notes": ["in cell 1 the two interfaces together are rich in the semiconductor's anions, as the search could choose among a face's endings and add atoms; a real contact with fewer to draw on could have another barrier", "at electron barriers under 0.09 eV the Fermi level is inside r²SCAN's own conduction band, whose electrons may hold the barrier up", "the search could add or remove atoms at the chemical potentials given, as if from a reservoir, and the interface energy includes what that gained; had the two crystals been their only source, with pure elements left over, the same cells would give 1.75 J/m², or less if those elements reacted in turn"]}, "run_times": ["structure search with the learned potential PET-MAD, 4 runs (101 to 247 atoms): 675 to 975 s each on 16 vCPUs (AMD EPYC).", "r²SCAN relaxation in our DFT code, 2 runs (101 to 184 atoms): 76 to 168 s each on 16 vCPUs (AMD EPYC).", "r²SCAN single point in our DFT code (101 atoms): 185 s on 16 vCPUs (AMD EPYC).", "r²SCAN relaxation in our DFT code (247 atoms): 408 s on 60 vCPUs (AMD EPYC).", "r²SCAN single point in our DFT code (247 atoms): 311 s on 60 vCPUs (AMD EPYC).", "r²SCAN single point in our DFT code (184 atoms): 154 s on 16 vCPUs (AMD EPYC)."]}